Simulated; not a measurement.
{"formula": "TbMn2Si2", "space_group": "I4/mmm", "property": "relaxed structure and formation energy", "method": {"name": "r²SCAN", "program": "our DFT code", "known_error": "On magnetic metals in our tests, it missed measured formation enthalpies by 0.08 eV per atom and volumes by 2% on average. Its competing phases and elements may have used one too. Put on one zero, their energies agreed within 0.13 meV per atom in nine of ten, but about one magnetic run in fifty ended in another state."}, "notes": ["A learned potential took the relaxation's first steps, and DFT finished it. No distortion of lower symmetry was looked for, except any that an order of spins or orbitals brings, so the crystal may be unstable against one.", "The hull is built from a list of measured and predicted phases of these elements, in the same method. Most of those were relaxed by a learned potential and then loosely by DFT, which in a few left the potential's cell as it was.", "The states at the Fermi level are averaged over about 0.1 eV.", "Our list of phases has no other structure of this formula, so none was compared.", "Tb is calculated as trivalent, with its 4f electrons held in the core, so their moment and levels are left out. Its PAW file is pslibrary's, regenerated with an added f projector that was set by agreement with VASP.", "r²SCAN can give a metal moments that are too large, or that the real one lacks, and can choose the wrong order.", "r²SCAN's large moments on Mn made several metals' volumes over 5% too large in our tests."], "caution": "Some of these results are doubtful; see the notes after them.", "structure": {"cell": {"a": 3.967, "c": 10.567}, "sites": [["Tb", "2a", 0, 0, 0], ["Mn", "4d", 0, 0.5, 0.25], ["Si", "4e", 0, 0, 0.3862]], "relaxed_in": "r²SCAN", "before_relaxation": {"source": "a calculated one from the Materials Project", "space_group": "I4/mmm", "cell": {"a": 3.884, "c": 10.512}, "sites": [["Tb", "2a", 0, 0, 0], ["Mn", "4d", 0, 0.5, 0.25], ["Si", "4e", 0, 0, 0.3825]]}}, "values": {"formation_energy_eV_per_atom": -0.636, "energy_above_hull_meV_per_atom": 0, "band_gap_eV": 0.0, "states_at_fermi_level_per_eV_per_atom": 0.62, "unenhanced_sommerfeld_coefficient_mJ_per_K2_per_mol_of_atoms": 1.45, "density_g_per_cm3": 6.49, "volume_Å3_per_atom": 16.63, "magnetic_order_without_4f_moments": "antiferromagnetic", "kind_of_order_is_decided_in_this_method": true, "net_moment_without_4f_moments_μB_per_formula_unit": 0.0, "dimensions_of_bonding": 3, "is_polar": false, "nearest_neighbours_Å": {"Si–Si": 2.4, "Mn–Si": 2.45, "Tb–Si": 3.05}, "neighbours": {"Tb": "8 Si at 3.05 Å and 8 Mn at 3.30 Å", "Mn": "4 Si at 2.45 Å, 4 Mn at 2.81 Å and 4 Tb at 3.30 Å", "Si": "1 Si at 2.40 Å, 4 Mn at 2.45 Å and 4 Tb at 3.05 Å"}, "shortest_distances_of_other_pairs_Å": {"Tb–Tb": 3.97}, "lowest_mixture_of_other_formulas": [{"formula": "Mn5Si3", "space_group": "P6_3/mcm", "share_of_atoms": 0.457, "formation_energy_eV_per_atom": -0.378, "structure_is_from": "the Materials Project"}, {"formula": "Tb2MnSi2", "space_group": "C2/m", "share_of_atoms": 0.429, "formation_energy_eV_per_atom": -0.777, "structure_is_from": "Alexandria"}, {"formula": "TbMnSi2", "space_group": "Cmcm", "share_of_atoms": 0.114, "formation_energy_eV_per_atom": -0.658, "structure_is_by_analogy": true}], "energy_above_that_mixture_meV_per_atom": -55}, "measured": ["The measured magnetic order is ferrimagnetic, with Mn moments canted between layers (quoted by Huang et al., Scientific Reports, 2022). The calculation holds the 4f electrons of Tb in the core, and so leaves out their moments.", "The measured ordered moment of its Tb atoms is 8.9 μB, at 4.2 K, by neutron diffraction, on a powder (Mushnikov et al., Physics of the Solid State, 2018). The calculation holds the 4f electrons of Tb in the core, and so leaves out their moments.", "A real order can be non-collinear, or repeat over a longer distance than any of the few arrangements that are calculated.", "An ordered moment that is measured by neutrons includes the orbital part, and in an antiferromagnet is lowered by zero-point fluctuations of the spins, while a calculated one is the spin within a sphere."], "notes_on_the_results": {"notes": ["The formation energy is relative to hcp Tb (with weak ferromagnetic 5d moments in r²SCAN; another order or stacking of that metal may lie slightly lower), antiferromagnetic δ-Mn (lower in r²SCAN than its usual form) and diamond Si.", "The relaxed crystal is itself among the listed phases, one from the Materials Project, and the Materials Project or the COD lists a sample in its space group.", "Formation energies here have false steps from one lanthanide to the next. The energy above the hull mostly cancels these steps. These calculations overstate the lanthanides' contraction. In our r²SCAN tests against measured cells, insulators' volumes were typically 2% too large with Pr or Nd and 1 to 2% too small with Dy to Tm, against 0.5% too large with Y, La or Lu.", "In its magnetic order, a distortion strains the crystal by up to 0.4% and shifts atoms by up to 0.01 Å, which is averaged out in the structure that is given."]}, "run_times": {"relaxation_and_ground_state": ["The learned potential PET-OMat, first guess at the structure, which DFT may not use (5 atoms): 9 s on 4 vCPUs (Intel Xeon).", "Our DFT code, r²SCAN single point, 24 runs: from 5 s (5 atoms, 576 k-points, light settings) to 18 s (10 atoms, 256 k-points, spin-polarised, light settings) on 4 vCPUs (AMD EPYC), summing to 4.5 min.", "Our DFT code, r²SCAN single point, 8 runs (spin-polarised): from 7 s (10 atoms, 288 k-points, light settings) to 14 s (20 atoms, 144 k-points, light settings) on 16 vCPUs (AMD EPYC), summing to 78 s.", "Our DFT code, r²SCAN relaxation, 4 runs (5 atoms, spin-polarised): from 12 s (512 k-points, 5 steps) to 18 s (512 k-points, 7 steps) on 4 vCPUs (AMD EPYC), summing to 61 s.", "Our DFT code, r²SCAN relaxation (10 atoms, 240 k-points, spin-polarised, 8 steps): 17 s on 16 vCPUs (AMD EPYC).", "Our DFT code, r²SCAN single point with band energies (10 atoms, 600 k-points, bands at 424 k-points, spin-polarised): 32 s on 16 vCPUs (AMD EPYC).", "Together these used 57 vCPU-minutes."]}}